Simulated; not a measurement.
{"formula": "Tl3Mn2Cl7", "space_group": "I4/mmm", "property": "magnetic ordering temperature, exchange couplings and magnons", "method": {"name": "r²SCAN+U+rVV10 (U = 1.7 eV on Mn) fit to collinear orders' energies, with a classical Monte Carlo", "program": "The DFT code and UppASD 6.0.2", "known_error": "On oxides and fluorides with a U it was mostly too low, and came within a quarter of the measured ordering temperature for 7 of 9 in our first test but only 1 of 11 in a second, where it gave 0.1 to 2 times the measured one, and it was far too high for a ferromagnetic iodide."}, "notes": ["The couplings are from the energies of collinear orders, with the relaxed crystal held. 13 runs were made, in cells of up to 24 atoms. The k-meshes have 24 to 49 points.", "The Curie–Weiss temperature is much rougher than an ordering temperature, and can have the wrong sign where couplings compete.", "A coupling's neighbours are the number of such pairs that an atom of its first site has, on average.", "With the same couplings, quantum spins S would have mean-field and Curie–Weiss temperatures (S + 1)/S times as large as these classical ones.", "With a U the couplings and magnons may still be too strong. Classical spins order too low, which can hide that in the temperature.", "The values leave out spin–orbit coupling.", "The remaining notes are on the crystal's structure and ground state.", "In our tests on five chlorides and bromides, the gap in r²SCAN with a U was up to 1.5 eV too narrow.", "With spin–orbit coupling a gap in r²SCAN+U+rVV10 is usually too narrow, so it needn't be nearer the real one than the gap without.", "r²SCAN+U+rVV10 can choose the wrong magnetic order, or give one to a crystal that really has none."], "caution": "Some of these results are doubtful; see the notes after them.", "values": {"neel_temperature_K": 75, "mean_field_temperature_K": 147, "curie_weiss_temperature_K": -175, "model_keeps_the_order": true, "magnon_bandwidth_meV": 15, "fastest_magnon_speed_km_per_s": 7.5, "mean_spins_with_what_they_induce_μB": {"Mn": 5.0}, "chief_couplings": [{"pair": "Mn–Mn", "distance_Å": 4.98, "neighbours": 4, "spins": "opposed", "J_meV": -8.7}, {"pair": "Mn–Mn", "distance_Å": 5.09, "neighbours": 1, "spins": "opposed", "J_meV": -7.1}, {"pair": "Mn–Mn", "distance_Å": 7.04, "neighbours": 4, "spins": "parallel", "J_meV": -0.41}, {"pair": "Mn–Mn", "distance_Å": 7.12, "neighbours": 4, "spins": "parallel", "J_meV": -0.5}]}, "structure": {"cell": {"a": 4.98, "c": 25.605}, "sites": [["Tl", "2a", 0, 0, 0], ["Tl", "4e", 0, 0, 0.182], ["Mn", "4e", 0, 0, 0.4006], ["Cl", "2b", 0, 0, 0.5], ["Cl", "4e", 0, 0, 0.3038], ["Cl", "8g", 0, 0.5, 0.0952]], "relaxed_in": "r²SCAN+U+rVV10 (U = 1.7 eV on Mn)", "starting_structure": "a calculated one from the Alexandria database"}, "ground_state": {"method": "r²SCAN+U+rVV10", "program": "dft", "energy_above_hull_meV_per_atom": 16, "magnetic_order": "antiferromagnetic"}, "notes_on_the_results": {"notes": ["They are fitted to E = −Σ J e·e over pairs of unit vectors, so a positive J favours parallel spins. There are 6 couplings, out to 8.7 Å, which take in those of longer bonds. Of the couplings, 2 are too small to tell from none, and taken as none. The fit misses the energies by 0.07 meV per spin, where those energies span 42 meV per spin.", "All of one atom's couplings add up to: Mn +38.0 meV. In such a sum each counts as positive where it favours this order. In the model, parallel spins lie 42 meV per spin above this order, with the structure held.", "In the model this order is stable against every small turn, so no spiral, canting or other order lies lower.", "In one direction its order has next to no stiffness, since its layers or chains are hardly coupled or since couplings cancel, and a lone layer or chain of such spins never quite orders. So the Monte Carlo's figure is only an estimate: the temperature at which the order spreads across the finite sample that was simulated, or across one of its layers. Whether and where the real crystal orders would depend on its anisotropy and on quantum fluctuations, which are left out.", "The magnons are from linear spin-wave theory without anisotropy. The long waves' speed in the slowest direction couldn't be settled."]}, "run_times": {"this_property": ["r²SCAN+U+rVV10 single point, 11 runs (24 atoms, spin-polarised): from 10 s (24 k-points) to 27 s (25 k-points) on 16 vCPUs (Intel Xeon), summing to 2.6 min.", "r²SCAN+U+rVV10 single point, 2 runs (12 atoms, 49 k-points, spin-polarised): 8 to 11 s each on 4 vCPUs (AMD EPYC).", "UppASD, classical Heisenberg Monte Carlo temperature scan with the model's ground state and spin waves (4 spins and 26 couplings per cell, supercells of some thousands of spins): 27 s on 16 vCPUs (Intel Xeon).", "Together these used 50 vCPU-minutes."]}}